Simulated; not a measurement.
{"formula": "CsTlSc2Br8", "space_group": "R-3", "property": "spin–orbit splittings at the band edges", "method": {"name": "r²SCAN with spin–orbit coupling", "program": "dft", "known_error": "In our tests on 11 semiconductors with no atom heavier than tellurium, r²SCAN's split-off energies were typically 5% under the measured ones (in Carrier and Wei, arXiv:cond-mat/0403409), while its gaps are usually too narrow, and its spin splittings have had only one test against measurement (Sakano et al., arXiv:1205.3005)."}, "notes": ["The bands, and so the gap, were made self-consistent with spin–orbit coupling, with no atom moved.", "The crystal has an inversion, which with time reversal keeps every level twofold, so no band's spins are split.", "Coordinates of k are in the reciprocal axes of the conventional cell.", "The remaining notes are on the crystal's structure and ground state.", "The gap of a halide in r²SCAN+rVV10 is typically 25 to 35% too narrow, by our tests."], "values": {"r²SCAN_gap_without_the_coupling_eV": 3.89, "r²SCAN_gap_with_the_coupling_eV": 3.81, "valence_top_at": "zone-boundary point k = (0, 0, 1.5)", "conduction_bottom_at": "zone-boundary point k = (0, 0.5, 1)", "valence_spin_splitting_meV": 0, "valence_spin_splitting_coefficient_α_eV_Å": 0, "conduction_spin_splitting_meV": 0, "conduction_spin_splitting_coefficient_α_eV_Å": 0}, "structure": {"cell": {"a": 7.269, "c": 29.23}, "sites": [["Cs", "3a", 0, 0, 0], ["Tl", "3b", 0, 0, 0.5], ["Sc", "6c", 0, 0, 0.2548], ["Br", "6c", 0, 0, 0.3396], ["Br", "18f", 0.0153, 0.3869, 0.5614]], "relaxed_in": "r²SCAN+rVV10", "starting_structure": "a calculated one from the Alexandria database"}, "ground_state": {"method": "r²SCAN+rVV10", "program": "dft", "energy_above_hull_meV_per_atom": 120, "magnetic_order": "none"}, "notes_on_the_results": {"notes": ["Without the coupling, neither edge is a threefold level that lies clear of the other bands, so no split-off energy is given."]}, "run_times": {"this_property": ["r²SCAN single point, 2 runs (12 atoms): 3 s (25 k-points) and 5 s (81 k-points) on 4 vCPUs (AMD EPYC).", "r²SCAN single point with band energies, 2 runs (12 atoms, 25 k-points): 9 s (bands at 40 k-points) and 11 s (bands at 52 k-points) on 16 vCPUs (Intel Xeon).", "r²SCAN single point with band energies (12 atoms, 25 k-points, bands at 15 k-points): 5 s on 4 vCPUs (AMD EPYC).", "r²SCAN+SOC single point with band energies (12 atoms, 25 k-points, with a search for the band edges over many further k-points): 9 s on 16 vCPUs (AMD EPYC).", "Together these used 8.6 vCPU-minutes."]}}